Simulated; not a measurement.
{"formula": "La2TiO5", "space_group": "Pnma", "property": "point defect", "of": {"defect": "Nb on Ti's site"}, "method": {"name": "DD-RSH-CAM supercell at one k-point, with the atoms held where r²SCAN left them after a search in PBEsol, and corrected for its size, with a higher spin's energy counted from its closed shell's by a second code", "program": "VASP 6.6.1, with our DFT code for the band gap and the permittivities, our DFT code for the energy of a higher spin against its closed shell, and pydefect 0.10.1 for the correction", "known_error": "Seventeen donors' levels were 0.19 eV from measured ones on average, but the six deeper than 0.1 eV were 0.4 off and the worst 1.7. None of those checks against measurement had a state whose energy was counted from its closed shell's by a second code, as one is here."}, "notes": ["Charges from +1 to −1 were calculated, in a supercell of 96 atoms whose images lie 11.0 Å apart. There, at one mean-value k-point, away from Γ, VASP relaxed eleven defect structures with PBEsol, and then, with r²SCAN, the best at each charge that the defect held. A relaxation stops, often at its first step in the second functional, once it is predicted to gain under 4 meV more in the first or 8 meV in the second, and that gain is counted. One that runs out of steps may have up to 50 meV left. The size correction (after Kumagai and Oba) uses a static permittivity of 15 to 72 by axis.", "Where Nb has a partly filled d or f shell, its levels are less sure, since its structures and spins come from semilocal functionals, and a hybrid too can misplace such a shell.", "The remaining notes are on the crystal's structure and ground state.", "In a wide-gap oxide of Ti, V, Nb, Ta, Mo or W, the gap in r²SCAN is typically 0 to 15% below the measured edge of absorption, by our tests."], "caution": "Some of these results are doubtful; see the notes after them.", "structure": {"cell": {"a": 11.038, "b": 3.929, "c": 11.431}, "sites": [["La", "4c", 0.096, 0.25, 0.2157], ["La", "4c", 0.1364, 0.25, 0.5608], ["Ti", "4c", 0.1935, 0.25, 0.8722], ["O", "4c", 0.0385, 0.25, 0.8299], ["O", "4c", 0.2264, 0.25, 0.0337], ["O", "4c", 0.2618, 0.25, 0.3758], ["O", "4c", 0.2811, 0.25, 0.7298], ["O", "4c", 0.4915, 0.25, 0.102]], "relaxed_in": "r²SCAN", "starting_structure": "a measured one from the Crystallography Open Database"}, "values": {"host_band_gap_eV": 6.77, "stable_charges": [1, 0, -1], "transition_levels": [{"charges": "+1/0", "above_valence_band_eV": 4.94, "below_conduction_band_eV": 1.83}, {"charges": "0/-1", "above_valence_band_eV": 5.42, "below_conduction_band_eV": 1.36}]}, "ground_state": {"method": "r²SCAN", "program": "our DFT code", "energy_above_hull_meV_per_atom": 0, "magnetic_order": "none"}, "notes_on_the_results": {"notes": ["VASP then ran DD-RSH-CAM on three of the defect's structures and on the perfect cell, with the atoms held. Those are the states that were stable in r²SCAN or might become so, with any other spin that lay lowest in PBEsol but that neither of the two could hold, and the hybrid hasn't tested any other charge. The valence-band top is the perfect cell's highest level, moved by r²SCAN's step from its k-point to the true top, and the gap of 6.8 eV is DD-RSH-CAM's by our DFT code. DD-RSH-CAM's share of exact exchange falls from 100% at short range to 24% at long range, which is the inverse of the crystal's electronic permittivity, and is half way between at 0.3 Å. Where a band edge is made of d levels whose shell isn't full, DD-RSH-CAM's gap can be far too wide: by 1 to 3 eV in the monoxides from MnO to NiO (Liu et al., 2020, J. Phys.: Condens. Matter 32, 015502). In our tests it is 0.7 eV too wide in TiO₂, whose shell is empty, and in LiCoO₂, whose cobalt has no moment, it is 6.5 eV where HSE06 gives 4.2.", "As the Fermi level rises through the gap, the defect's charge goes from +1 to 0, then −1. (+1/0) lies 4.94 eV above the valence-band top and 1.83 eV below the conduction-band bottom. (0/−1) lies 5.42 eV above the valence-band top and 1.36 eV below the conduction-band bottom.", "At a charge of +1, it has 5 O at 1.85 to 2.01 Å, where Ti had 5 O at 1.78 to 2.03 Å. At a charge of 0, with one unpaired electron and 87% of the atoms' spin on one Nb, it has 5 O at 1.86 to 2.09 Å, where Ti had 5 O at 1.78 to 2.03 Å. At a charge of −1, with two unpaired electrons and 67% of the atoms' spin on one Nb, it has 5 O at 1.96 to 2.12 Å, where Ti had 5 O at 1.78 to 2.03 Å, and one O atom has moved 0.7 Å off its site.", "Where a closed shell's last filled and first empty orbitals lay close in energy and were at least partly localised, our DFT code relaxed it in r²SCAN both without spin and as a triplet. For the charge of −1, where they lay 0.63 eV apart, the triplet was then relaxed in VASP too, and there it lies 0.16 eV lower than the closed shell, and so takes its place. Our DFT code then ran DD-RSH-CAM on both spins, each held at its own structure in r²SCAN. The higher spin's energy is VASP's for the closed shell plus our DFT code's difference, and its atoms' spins are our DFT code's, by Hirshfeld's partition. In DD-RSH-CAM the triplet at −1 is 0.30 eV lower than the closed shell, and takes its place. No state with opposed spins and no net moment was sought.", "At a charge of −1, DD-RSH-CAM leaves a force of 0.9 eV/Å, net of any in the perfect cell, on an atom, so that state might gain up to some tenths of an eV by relaxing.", "Each charge's spin was chosen at a k-point that splits degenerate levels, and in PBEsol unless another came close there or a triplet was run as above, so a higher one may be the true one. Only the nearest neighbours are listed, so longer bonds may be left out.", "In the study in r²SCAN, the last electron at a charge of −1 is bound hardly more deeply, if at all, than one that traps itself in the perfect crystal, which gains 0.76 eV with its self-interaction avoided. So it may belong or pass to the host, and that charge may not be stable."]}, "run_times": {"this_property": ["Our DFT code, r²SCAN DFPT permittivity and Born charges with their ground state (32 atoms, 20 k-points, further k-points of its own for the field's response): 28 s on 16 vCPUs (AMD EPYC).", "Our DFT code, RPA@r²SCAN dielectric matrix at one q-point with its ground state (32 atoms, 2 k-points, 2,068 empty bands, 150 eV screening cutoff): 1.9 min on 16 vCPUs (AMD EPYC).", "Our DFT code, DD-RSH-CAM single point (32 atoms, 12 k-points): 3.2 min on 16 vCPUs (AMD EPYC).", "Our DFT code, DD-RSH-CAM's screened stand-in single point with band energies (32 atoms, 12 k-points, bands at 2 k-points): 4.1 min on 16 vCPUs (AMD EPYC).", "Our DFT code, r²SCAN single point (32 atoms, 20 k-points): 21 s on 4 vCPUs (AMD EPYC).", "Our DFT code, HSE06 single point with band energies (32 atoms, 12 k-points, bands at 2 k-points): 4.9 min on 16 vCPUs (AMD EPYC).", "Our DFT code, r²SCAN single point with band energies (32 atoms, 48 k-points, bands at 4 k-points): 12 s on 16 vCPUs (AMD EPYC).", "Our DFT code, r²SCAN DFPT Γ-point phonons, permittivity and Born charges with their ground state (32 atoms, 20 k-points, further k-points of its own for the field's response): 1.9 min on 16 vCPUs (AMD EPYC).", "pydefect, finite-size charge corrections, 15 runs: 3 to 7 s each on 4 vCPUs, summing to 55 s.", "Our DFT code, r²SCAN relaxation of a supercell's atoms, to compare its spins (96 atoms, 1 k-point, 3 steps): 2.2 min on 4 vCPUs (Intel Xeon).", "Our DFT code, r²SCAN relaxation of a supercell's atoms, to compare its spins (96 atoms, 1 k-point, spin-polarised, 8 steps): 11 min on 16 vCPUs (Intel Xeon).", "Our DFT code, DD-RSH-CAM single point of a supercell, to compare its spins, 2 runs (96 atoms, 1 k-point): 12 min and 27 min (spin-polarised) on 4 vCPUs (Intel Xeon).", "Its runs, timed or not, include those on the perfect crystal, and the semilocal search for the defect's structures."]}}